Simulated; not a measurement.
{"film": "amorphous In–Ga–Zn oxide (In:Ga:Zn = 10:1:1)", "defect": "one H in an oxygen vacancy", "method": "Plane-wave PAW DFT in VASP 6.6.1, with the potentials In_d, Ga_d_GW, Zn, O and H, at 450 eV, in a periodic amorphous cell of about 72 metal atoms, made self-consistent at the one k-point (¼, ¼, ¼). Each run begins with a rough one in PBEsol, which in a charged cell gives a BRMIX warning, as it starts from neutral atoms. Every run is a single point at a structure that r²SCAN relaxed in our DFT code, in a cell that a learned potential had quenched. A defect's structure is a minimum from a search about one site. It needn't be the lowest there, nor its charge the stable one. The cell has one defect for about 100 O, and a uniform background cancels any charge. Its O are matched to the perfect film's by the least movement, which also names any vacant site, and a distance from the defect is from the nearest of that site and its H. r²SCAN and LAK are meta-GGAs, and HSE06 is a screened hybrid. A shift is a core electron's binding energy, as XPS sees it, less its element's mean in the perfect cell. An initial-state shift has no hole, and is that of the depth of r²SCAN's 1s level, for the metals too. A shift with the hole comes from the cost in total energy of taking an electron from one atom's O 1s, In 3d, Ga 2p or Zn 2p shell and out of the cell, while the valence electrons relax, without spin, and the atoms and the other core electrons are held. That cost less the 1s level's depth is set against its mean over eight O, or two atoms of that metal, drawn at random from the perfect cell, and the difference is added to the initial-state shift. A defect's cell is aligned with the perfect one on the levels of the half of the atoms that lie furthest from the defect. The atoms described are any hydroxyl's O, the nearest metal to any H on metal and, where electrons are trapped, the nearby metal or pair of metals whose spheres gain most s electrons in r²SCAN. Beside an H, those must also match the metals that hold the electrons in our DFT code. If that leaves no O or no metal, the most changed one is added, which is that within 4 Å whose 1s level the defect moves most, up or down. In, Ga and Zn count as bonded to O within 2.65, 2.35 and 2.5 Å, and to H within 2.45, 2.2 and 2.25, and H to O within 1.3.", "film's_making": "The film is modelled by 7 cubic, periodic and stoichiometric cells of 177 atoms, with no surface and no hydrogen of their own. A learned potential cooled each from a melt, at 30 K/ps from 1,900 to 700 K, at no pressure. Most compositions were cooled more slowly, but those like this one then tend to crystallise. 1 more of this film's cells was dropped for beginning to crystallise. r²SCAN relaxed the cells to zero pressure, though a cube keeps a shear stress of about 1 GPa, and aged them: it put a vacancy (neutral, and +2) or a proton at each O, or a hydride beside each metal atom, relaxed, undid that and relaxed again, and kept any form that was over 0.04 eV lower with no O–O or metal–metal bond. A wider search can still find lower ones. A sputtered or ALD film isn't made so, and its structure may differ.", "known_errors": "An initial-state shift can have the wrong sign beside a defect: in our first 450 or so defects, r²SCAN's hole added 0.4 to 1.0 eV at a hydroxyl, and took 0.3 to 1.0 eV from a metal with trapped electrons, 0.2 ± 0.1 from a hydride's metal and 0.1 ± 0.2 from an O beside a vacancy. Beside a charged defect that was alone, with no free carriers, the shifts would be roughly 0.2 eV higher for each positive charge and lower for each negative one, which can be 100% of them, and that isn't added. The few drawn atoms leave the zero of the shifts with a hole unsure by about 0.04 eV, or 8% of a shift of 0.5 eV. In five defects' cells, a cutoff of 600 eV or four k-points moved r²SCAN's shifts by at most 0.01 eV, or 2% of their mean size. Between gases, such shifts were within about 5% of those of PySCF with all electrons, though each metal had only two or three gases. No larger cell was tried, and no second code has repeated a film.", "lab_check": "Against hydroxyls' measured O 1s shifts in eight crystalline hydroxides and oxyhydroxides, r²SCAN's were 14% (0.16 eV) off on average, mostly too small, which passes our bar of 25%. LAK's and HSE06's were 12% off. In amorphous InGaZnO₄, ZnGa₂O₄ and ZnAl₂O₄, seven separations of O 1s from a metal's line, less the same in that metal's own oxide, were 92% (0.23 eV) off in r²SCAN, which misses that bar, though the sources themselves scatter by 0.1 to 0.3 eV. The shifts of metal–metal bonds in GaSe and InSe had the right sign and were 33% too small, but are too few for a test. No shift at a vacancy or a hydride was checked.", "series": "XPS shifts: single H atoms in oxygen vacancies in amorphous In–Ga–Zn oxide (In:Ga:Zn = 10:1:1)", "cell": {"name": "cell 1, site 130", "atoms_with_no_defect": "In60 Ga6 Zn6 O105", "side_Å": 13.34, "film's_density_g/cm³": 6.57}, "charge": "−1", "hydrogen_is": "H on metal", "metals_about_the_vacant_site_in_the_perfect_film": "In3", "atoms_within_4_Å_of_the_defect_or_described_below,_by_their_numbers_in_this_cell,_xyz_in_Å": "the vacant site: 1.67 1.30 -1.72; H 176: 0.00 0.00 0.00; Ga 60: 1.97 1.93 -3.16; In 48: -0.26 1.51 -0.85; In 50: 2.03 -0.79 -1.43; In 18: 3.63 1.92 -0.83; O 165: 0.09 -1.53 -1.96; O 88: 3.83 2.11 -2.92; O 101: 0.66 2.42 1.17; In 3: -0.73 -2.68 -0.33; Zn 67: 1.16 -1.55 2.07; O 93: -0.67 -2.25 1.67; O 133: 3.10 0.72 0.74; O 123: -2.34 1.73 -0.34; O 103: 1.56 0.90 -4.63; O 167: 2.23 -1.94 0.44; O 161: 4.15 -0.38 -1.28; O 116: 0.65 0.32 2.96; O 84: -1.14 1.18 -2.94; O 124: -0.36 3.55 -1.10; O 154: 1.56 3.70 -3.77; In 33: -0.72 2.03 2.77; O 170: 3.53 3.98 -0.36; O 153: -2.52 -2.09 -1.36; O 86: -2.37 0.88 2.54; In 12: 2.26 1.53 2.38; In 14: -1.88 -0.80 -3.02; In 16: -2.48 -1.27 2.65; Ga 64: -3.46 1.40 1.14; In 54: 0.29 4.89 -2.61", "about_this_form": ["A wider search in r²SCAN has since found a lower form at this site and charge.", "In r²SCAN this form's highest filled level lies over the conduction edge or within 0.3 eV of it, so in a larger cell the band may take its electrons.", "Its H is bonded as at charge +1, and metals nearby trap the two further electrons. Except in Ga-rich films with no In, such forms nearly always lie over their site's form at +1 in HSE06, even with the Fermi level at the conduction edge."], "atoms": [{"line": "O 1s of atom 88", "is": "the most changed O within 4 Å", "neighbours_(and_how_many_O_each_metal_has)": "Ga at 1.88 Å (3 O), In at 2.10 Å (5 O), In at 2.14 Å (5 O)", "from_the_defect_Å": 2.59, "in_the_perfect_film": "Ga at 1.83 Å (4 O), In at 2.10 Å (5 O), In at 2.13 Å (6 O)", "moved_from_there_Å": 0.1, "initial-state_shift_in_r²SCAN_eV": -0.23, "of_which_the_change_from_the_perfect_film_eV": 0.27, "shift_with_the_hole_eV": {"r²SCAN": -0.4, "LAK": -0.42, "HSE06": -0.42}}, {"line": "In 3d of atom 48", "is": "the nearest metal to an H on metal", "neighbours": "O at 2.06, 2.15, 2.30 and 2.40 Å; H at 1.75 Å; nearest metal Ga at 3.24 Å", "from_the_defect_Å": 1.75, "in_the_perfect_film": "O at 2.09, 2.12, 2.14, 2.18, 2.28 and 2.29 Å; nearest metal In at 3.28 Å", "moved_from_there_Å": 0.04, "s_electrons_gained_in_r²SCAN": 0.11, "initial-state_shift_in_r²SCAN_eV": 0.32, "of_which_the_change_from_the_perfect_film_eV": 0.5, "shift_with_the_hole_eV": {"r²SCAN": -0.03, "LAK": -0.06, "HSE06": -0.07}}, {"line": "Ga 2p of atom 60", "is": "a metal with a share of the trapped electrons", "neighbours": "O at 1.84, 1.88 and 1.91 Å; nearest metal In at 2.86 Å", "from_the_defect_Å": 1.61, "in_the_perfect_film": "O at 1.81, 1.83, 1.87 and 1.88 Å; nearest metal In at 2.95 Å", "moved_from_there_Å": 0.31, "s_electrons_gained_in_r²SCAN": 0.07, "initial-state_shift_in_r²SCAN_eV": 0.26, "of_which_the_change_from_the_perfect_film_eV": 0.34, "shift_with_the_hole_eV": {"r²SCAN": -0.38, "LAK": -0.4, "HSE06": -0.39}}], "other_atoms_within_4_Å": {"columns": "the atom (and its neighbours), its distance from the defect in Å, its initial-state shift in r²SCAN, and the change in that from the perfect film, in eV", "rows": ["In 50 (4 O, was 5 O) 2.14 0.74 0.36", "In 18 (5 O, was 6 O) 2.24 0.12 0.36", "O 165 (In3Zn, was In3) 2.49 0.22 0.20", "O 101 (In4) 2.77 0.07 -0.19", "In 3 (5 O) 2.79 0.19 0.05", "Zn 67 (4 O) 2.83 0.28 0.02", "O 93 (In3Zn) 2.88 0.25 -0.02", "O 133 (In3) 2.90 -0.01 0.11", "O 123 (In2GaZn) 2.92 -0.14 0.09", "O 103 (In2Ga) 2.94 0.03 0.09", "O 167 (In3Zn) 2.99 0.11 0.11", "O 161 (In4) 3.03 0.09 0.14", "O 116 (In3Zn) 3.05 0.10 -0.01", "O 84 (In2Ga) 3.08 0.42 0.17", "O 124 (In3Zn) 3.10 -0.22 -0.01", "O 154 (In2Ga) 3.16 0.40 -0.10", "In 33 (5 O) 3.51 0.32 0.01", "O 170 (In3) 3.53 -0.66 0.06", "O 153 (In4) 3.55 0.20 0.03", "O 86 (In2Ga) 3.59 0.15 -0.01", "In 12 (5 O) 3.62 -0.07 -0.03", "In 14 (6 O, was 5 O) 3.64 0.33 0.16", "In 16 (6 O) 3.84 -0.04 -0.06", "Ga 64 (5 O) 3.90 0.10 0.11", "In 54 (5 O) 3.94 0.30 -0.13"]}, "initial-state_shifts_in_r²SCAN_of_the_cell's_104_O": {"mean_change_from_the_perfect_film_of_the_16_within_4_Å_eV": 0.06, "greatest_eV": {"here": 0.84, "at_the_same_sites_in_the_perfect_film": 0.81}, "number_over_+0.8_eV": {"here": 1, "at_the_same_sites_in_the_perfect_film": 1}}, "rough_addition_to_the_shifts_beside_the_defect_if_it_were_alone,_with_no_background_or_free_carriers,_as_a_point_charge_in_the_film's_calculated_static_permittivity_eV": -0.17, "mean_seconds_for_one_hole_on_16_vCPUs,_with_the_last_two_starting_from_r²SCAN's_orbitals": {"the start in PBEsol": 330, "r²SCAN": 470, "LAK": 528, "HSE06": 3313}, "run_times": ["r²SCAN ground state, with core levels and field gradients, in VASP, 2 runs (177 atoms): 506 to 693 s each on 16 vCPUs (AMD EPYC).", "single points with a core hole in r²SCAN, then LAK, then HSE06, in VASP, 3 runs (177 atoms): 4,593 to 4,677 s each on 16 vCPUs (AMD EPYC, Intel Xeon).", "LAK ground state, with core levels and field gradients, in VASP (177 atoms): 641 s on 16 vCPUs (AMD EPYC).", "HSE06 ground state, with core levels and field gradients, in VASP (177 atoms): 2,158 s on 16 vCPUs (Intel Xeon)."]}